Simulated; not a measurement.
{"formula": "Mg8Pd2Zn", "space_group": "C2/m", "property": "optical response and colour of a metal", "method": {"name": "r²SCAN", "program": "dft", "known_error": "In our tests on 21 metals, its reflectance near 633 nm missed the measured one by 4 percentage points in the median, but by 19 to 28 in copper, TiN and AuAl₂, and in an earlier test by 38 in VN."}, "notes": ["The spectrum is that of independent particles, without local fields or spin–orbit coupling. The free electrons' damping isn't calculated, but taken as 0.1 eV. The transitions between bands are smeared by 0.1 eV, and their lifetimes, which would smooth peaks and dips, are left out.", "A reflectance is a flat surface's at normal incidence, and the colour is that of its mirror reflection in daylight. They and ε are means over polarisations. The film is free-standing and has that mean ε, and the sunlight is AM1.5G. The sphere is far smaller than the wavelength, and a value for a range is a mean over photon energy. The dip is the lowest clear local minimum from 390 to 750 nm, and its place is only rough.", "The lowest plasmon is taken as the first energy at which ε₁ rises through zero with an ε₂ under 2, or under 5 if that zero is sharp. The strongest peak of energy loss can lie far higher. Over 8 eV ε₁ often grazes zero, so the plasmon can be many eV wide, and another zero could have counted. Its energy hasn't been tested against measurement."], "values": {"unscreened_plasma_energy_of_free_electrons_eV": 5.95, "least_unscreened_plasma_energy_over_polarisations_eV": 4.96, "polarisation_of_plasmon_and_onset": "in the direction in which the crystal conducts best", "lowest_plasmon_eV": 11.35, "interband_onset_eV": null, "reflectance_percent": {"450 nm": 74, "550 nm": 78, "633 nm": 80, "650 nm": 80}, "permittivity_at_633_nm": {"ε1": -23, "ε2": 16}, "dip_in_reflectance": {"wavelength_nm": 740, "reflectance_percent": 76}, "interband_ε2": {"0.5 eV": 120, "0.75 eV": 66, "1 eV": 40, "1.25 eV": 31, "1.5 eV": 25, "2 eV": 14, "3 eV": 6.4, "5 eV": 2.2}, "plasmonic_quality_−ε1/ε2_at_633_nm": 1.4, "colour_CIELAB": {"L*": 91, "a*": 1, "b*": 3, "C*": 3}, "sunlight_absorbed_by_an_opaque_piece_percent": 21, "daylight_through_a_10_nm_film_percent": 26, "width_of_hyperbolic_range_eV": 0.0, "absorption_of_a_small_sphere_in_water_um2_per_um3": {"400 to 700 nm": 14, "700 to 1350 nm": 2.8}, "mean_interband_ε2_from_800_to_2500_nm": 50}, "structure": {"cell": {"a": 15.147, "b": 4.535, "c": 6.609, "beta": 112.72}, "sites": [["Mg", "4i", 0.11, 0, 0.4474], ["Mg", "4i", 0.1702, 0, 0.9313], ["Mg", "4i", 0.3173, 0, 0.7419], ["Mg", "4i", 0.4749, 0, 0.2457], ["Pd", "4i", 0.3144, 0, 0.3291], ["Zn", "2a", 0, 0, 0]], "relaxed_in": "r²SCAN", "starting_structure": "a calculated one from the Alexandria database"}, "ground_state": {"method": "r²SCAN", "program": "dft", "energy_above_hull_meV_per_atom": 30, "magnetic_order": "none"}, "notes_on_the_results": {"notes": ["The free electrons' plasma energy is 5.95 eV (6.5 at 12° from c, 6.3 along b and 5.0 at 11° from a). The plasmon is given for light polarised in the direction in which the crystal conducts best. With the transitions between bands, the lowest plasmon lies at 11.35 eV, where that polarisation's ε₁ rises through zero and ε₂, with the free electrons' part, is 0.63.", "For light polarised in the direction in which the crystal conducts best, the ε₂ of the transitions between bands is already over 1 at 0.3 eV, the lowest energy that is looked at, so no onset is given. A clear window, in which it stays under 1 just above the plasmon, is looked for only where the plasmon lies under 5 eV.", "At 633 nm, depending on the polarisation, the reflectance runs from 79 to 82%, a contrast of 3 points.", "The absorption of a small sphere of it in water has no strong, clear peak between 0.5 and 5 eV, but rises to 242 μm² per μm³ by 5 eV. The sphere's plasmon needs ε₁ near −3.5 and a small ε₂."]}, "run_times": {"this_property": ["r²SCAN single point with independent-particle optics (11 atoms, 320 k-points, 80-point k-mesh for the optics, 137 bands, k·p interpolation between the k-points): 37 s on 16 vCPUs (AMD EPYC)."]}}